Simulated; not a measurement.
{"film": "amorphous In–Ga–Zn oxide (In:Ga:Zn = 10:1:1)", "defect": "one H in an oxygen vacancy", "method": "Plane-wave PAW DFT in VASP 6.6.1, with the potentials In_d, Ga_d_GW, Zn, O and H, at 450 eV, in a periodic amorphous cell of about 72 metal atoms, made self-consistent at the one k-point (¼, ¼, ¼). Each run begins with a rough one in PBEsol, which in a charged cell gives a BRMIX warning, as it starts from neutral atoms. Every run is a single point at a structure that r²SCAN relaxed in our DFT code, in a cell that a learned potential had quenched. A defect's structure is a minimum from a search about one site. It needn't be the lowest there, nor its charge the stable one. The cell has one defect for about 100 O, and a uniform background cancels any charge. Its O are matched to the perfect film's by the least movement, which also names any vacant site, and a distance from the defect is from the nearest of that site and its H. r²SCAN and LAK are meta-GGAs, and HSE06 is a screened hybrid. A shift is a core electron's binding energy, as XPS sees it, less its element's mean in the perfect cell. An initial-state shift has no hole, and is that of the depth of r²SCAN's 1s level, for the metals too. A shift with the hole comes from the cost in total energy of taking an electron from one atom's O 1s, In 3d, Ga 2p or Zn 2p shell and out of the cell, while the valence electrons relax, without spin, and the atoms and the other core electrons are held. That cost less the 1s level's depth is set against its mean over eight O, or two atoms of that metal, drawn at random from the perfect cell, and the difference is added to the initial-state shift. A defect's cell is aligned with the perfect one on the levels of the half of the atoms that lie furthest from the defect. The atoms described are any hydroxyl's O, the nearest metal to any H on metal and, where electrons are trapped, the nearby metal or pair of metals whose spheres gain most s electrons in r²SCAN. Beside an H, those must also match the metals that hold the electrons in our DFT code. If that leaves no O or no metal, the most changed one is added, which is that within 4 Å whose 1s level the defect moves most, up or down. In, Ga and Zn count as bonded to O within 2.65, 2.35 and 2.5 Å, and to H within 2.45, 2.2 and 2.25, and H to O within 1.3.", "film's_making": "The film is modelled by 7 cubic, periodic and stoichiometric cells of 177 atoms, with no surface and no hydrogen of their own. A learned potential cooled each from a melt, at 30 K/ps from 1,900 to 700 K, at no pressure. Most compositions were cooled more slowly, but those like this one then tend to crystallise. 1 more of this film's cells was dropped for beginning to crystallise. r²SCAN relaxed the cells to zero pressure, though a cube keeps a shear stress of about 1 GPa, and aged them: it put a vacancy (neutral, and +2) or a proton at each O, or a hydride beside each metal atom, relaxed, undid that and relaxed again, and kept any form that was over 0.04 eV lower with no O–O or metal–metal bond. A wider search can still find lower ones. A sputtered or ALD film isn't made so, and its structure may differ.", "known_errors": "An initial-state shift can have the wrong sign beside a defect: in our first 450 or so defects, r²SCAN's hole added 0.4 to 1.0 eV at a hydroxyl, and took 0.3 to 1.0 eV from a metal with trapped electrons, 0.2 ± 0.1 from a hydride's metal and 0.1 ± 0.2 from an O beside a vacancy. Beside a charged defect that was alone, with no free carriers, the shifts would be roughly 0.2 eV higher for each positive charge and lower for each negative one, which can be 100% of them, and that isn't added. The few drawn atoms leave the zero of the shifts with a hole unsure by about 0.04 eV, or 8% of a shift of 0.5 eV. In five defects' cells, a cutoff of 600 eV or four k-points moved r²SCAN's shifts by at most 0.01 eV, or 2% of their mean size. Between gases, such shifts were within about 5% of those of PySCF with all electrons, though each metal had only two or three gases. No larger cell was tried, and no second code has repeated a film.", "lab_check": "Against hydroxyls' measured O 1s shifts in eight crystalline hydroxides and oxyhydroxides, r²SCAN's were 14% (0.16 eV) off on average, mostly too small, which passes our bar of 25%. LAK's and HSE06's were 12% off. In amorphous InGaZnO₄, ZnGa₂O₄ and ZnAl₂O₄, seven separations of O 1s from a metal's line, less the same in that metal's own oxide, were 92% (0.23 eV) off in r²SCAN, which misses that bar, though the sources themselves scatter by 0.1 to 0.3 eV. The shifts of metal–metal bonds in GaSe and InSe had the right sign and were 33% too small, but are too few for a test. No shift at a vacancy or a hydride was checked.", "series": "XPS shifts: single H atoms in oxygen vacancies in amorphous In–Ga–Zn oxide (In:Ga:Zn = 10:1:1)", "cell": {"name": "cell 6, site 79", "atoms_with_no_defect": "In60 Ga6 Zn6 O105", "side_Å": 13.31, "film's_density_g/cm³": 6.57}, "charge": "−1", "hydrogen_is": "H on metal", "metals_about_the_vacant_site_in_the_perfect_film": "In4", "atoms_within_4_Å_of_the_defect_or_described_below,_by_their_numbers_in_this_cell,_xyz_in_Å": "the vacant site: 0.26 0.44 -0.70; H 176: 0.00 0.00 0.00; In 46: -0.05 -0.11 1.75; In 1: -0.64 -0.32 -2.35; In 21: -0.90 2.67 -0.82; O 143: -0.93 2.25 1.21; Ga 63: 2.05 -0.33 -2.60; O 125: 2.31 -1.40 -0.99; O 95: -1.17 1.77 -2.71; O 173: 2.20 -0.07 1.77; O 167: -2.44 -0.14 1.43; O 155: -2.44 -1.07 -1.58; In 26: 3.34 0.28 -0.01; O 112: 1.02 3.46 -1.54; O 107: -0.49 -2.22 2.37; O 89: 2.95 2.27 0.62; Zn 66: -2.38 -2.09 1.71; O 136: 3.66 0.68 -2.04; O 93: 0.16 -3.63 -0.49; O 154: 1.87 1.18 -3.97; In 47: -3.85 -0.15 -0.16; O 108: -0.38 0.19 3.85; O 166: -3.44 1.78 -0.80", "about_this_form": ["A wider search in r²SCAN has since found a lower form at this site and charge.", "In r²SCAN this form's highest filled level lies over the conduction edge or within 0.3 eV of it, so in a larger cell the band may take its electrons.", "Its H is bonded as at charge +1, and metals nearby trap the two further electrons. Except in Ga-rich films with no In, such forms nearly always lie over their site's form at +1 in HSE06, even with the Fermi level at the conduction edge.", "The film doesn't go back once this defect is undone, so its changes include a lasting rearrangement."], "atoms": [{"line": "O 1s of atom 154", "is": "the most changed O within 4 Å", "neighbours_(and_how_many_O_each_metal_has)": "Ga at 2.06 Å (4 O), In at 2.18 Å (5 O), In at 2.18 Å (6 O), In at 2.21 Å (6 O)", "from_the_defect_Å": 3.72, "in_the_perfect_film": "In at 2.07 Å (6 O), In at 2.10 Å (5 O), In at 2.11 Å (5 O)", "moved_from_there_Å": 0.22, "initial-state_shift_in_r²SCAN_eV": 0.55, "of_which_the_change_from_the_perfect_film_eV": 0.56, "shift_with_the_hole_eV": {"r²SCAN": 0.29, "LAK": 0.23, "HSE06": 0.27}}, {"line": "In 3d of atom 46", "is": "the nearest metal to an H on metal", "neighbours": "O at 2.14, 2.25, 2.25, 2.41 and 2.57 Å; H at 1.75 Å; nearest metal Zn at 3.06 Å", "from_the_defect_Å": 1.75, "in_the_perfect_film": "O at 2.13, 2.20, 2.21, 2.29, 2.29 and 2.42 Å; nearest metal Zn at 3.08 Å", "moved_from_there_Å": 0.19, "initial-state_shift_in_r²SCAN_eV": 0.46, "of_which_the_change_from_the_perfect_film_eV": -0.3, "shift_with_the_hole_eV": {"r²SCAN": 0.12, "LAK": 0.13, "HSE06": 0.1}}, {"line": "In 3d of atom 1", "is": "a metal with a share of the trapped electrons", "neighbours": "O at 2.09, 2.19 and 2.26 Å; nearest metal Ga at 2.71 Å", "from_the_defect_Å": 2.02, "in_the_perfect_film": "O at 2.06, 2.09, 2.11 and 2.15 Å; nearest metal In at 3.23 Å", "moved_from_there_Å": 0.13, "s_electrons_gained_in_r²SCAN": 0.18, "initial-state_shift_in_r²SCAN_eV": 0.19, "of_which_the_change_from_the_perfect_film_eV": -0.56, "shift_with_the_hole_eV": {"r²SCAN": -0.53, "LAK": -0.58, "HSE06": -0.6}}, {"line": "Ga 2p of atom 63", "is": "a metal with a share of the trapped electrons", "neighbours": "O at 1.89, 1.94, 1.98 and 2.06 Å; nearest metal In at 2.71 Å", "from_the_defect_Å": 2.72, "in_the_perfect_film": "O at 1.91, 1.92, 1.99, 2.00 and 2.02 Å; nearest metal In at 3.01 Å", "moved_from_there_Å": 1.72, "s_electrons_gained_in_r²SCAN": 0.06, "initial-state_shift_in_r²SCAN_eV": 0.23, "of_which_the_change_from_the_perfect_film_eV": 0.18, "shift_with_the_hole_eV": {"r²SCAN": -0.38, "LAK": -0.45, "HSE06": -0.4}}], "other_atoms_within_4_Å": {"columns": "the atom (and its neighbours), its distance from the defect in Å, its initial-state shift in r²SCAN, and the change in that from the perfect film, in eV", "rows": ["In 21 (4 O, was 5 O) 2.52 0.53 0.10", "O 143 (In4) 2.72 0.44 -0.14", "O 125 (In3Ga) 2.77 -0.32 -0.26", "O 95 (In3Zn) 2.80 0.19 -0.11", "O 173 (In4) 2.82 0.01 -0.24", "O 167 (In3Zn) 2.83 0.08 -0.48", "O 155 (In3) 3.10 -0.10 -0.20", "In 26 (5 O) 3.16 0.34 0.15", "O 112 (In3Zn) 3.23 0.06 0.09", "O 107 (In3Zn) 3.29 0.41 -0.01", "O 89 (In3) 3.52 -0.18 0.00", "Zn 66 (4 O) 3.60 0.31 -0.09", "O 136 (In2Ga) 3.66 -0.03 0.03", "O 93 (In3) 3.67 -0.31 -0.04", "In 47 (5 O) 3.85 0.05 -0.16", "O 108 (In4) 3.87 0.23 0.03", "O 166 (In2Zn) 3.93 0.05 0.03"]}, "initial-state_shifts_in_r²SCAN_of_the_cell's_104_O": {"mean_change_from_the_perfect_film_of_the_14_within_4_Å_eV": -0.05, "greatest_eV": {"here": 0.77, "at_the_same_sites_in_the_perfect_film": 0.9}, "number_over_+0.8_eV": {"here": 0, "at_the_same_sites_in_the_perfect_film": 1}}, "rough_addition_to_the_shifts_beside_the_defect_if_it_were_alone,_with_no_background_or_free_carriers,_as_a_point_charge_in_the_film's_calculated_static_permittivity_eV": -0.17, "mean_seconds_for_one_hole_on_16_vCPUs,_with_the_last_two_starting_from_r²SCAN's_orbitals": {"the start in PBEsol": 227, "r²SCAN": 360, "LAK": 486, "HSE06": 2451}, "run_times": ["r²SCAN ground state, with core levels and field gradients, in VASP, 2 runs (177 atoms): 692 to 793 s each on 16 vCPUs (AMD EPYC).", "single points with a core hole in r²SCAN, then LAK, then HSE06, in VASP, 4 runs (177 atoms): 3,310 to 3,924 s each on 16 vCPUs (AMD EPYC, Intel Xeon).", "LAK ground state, with core levels and field gradients, in VASP (177 atoms): 657 s on 16 vCPUs (Intel Xeon).", "HSE06 ground state, with core levels and field gradients, in VASP (177 atoms): 4,414 s on 16 vCPUs (AMD EPYC)."]}